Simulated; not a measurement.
{"step": "SiCl3F* → SiCl2F* + Cl*", "face": "tetragonal MoSi₂(112)", "about": "Part of a network of reactions for the thermal atomic layer deposition of MoSi2 on itself. The slab was cut from the crystal at rev-vdW-DF2's lattice (a = 3.215, c = 7.867 Å), and is 8.3 Å thick, with its lowest 57% of atoms held and Si outermost. In rev-vdW-DF2 it had the lowest surface energy of 19 endings of 9 low-index faces that aren't polar, each in its smallest cell, at chemical potentials midway between those of the film's equilibria with its two neighbouring solids. In rev-vdW-DF2's tests of this slab with Cl, CO and an adatom, a finer k-mesh than the energies' moved an energy of adsorption by up to 0.02 eV (1.8%), a wider cell (where the site was the same) by 0.03 eV (2.3%), and more held layers by 0.09 eV (7.4%), where the percentages are of those energies' mean size. Its outer atoms shift off their symmetric places, in patterns that lie within 0.02 eV a cell of one another. The film is taken to be this form of the crystal, though it may grow in another, or be amorphous.", "method": "Plane-wave PAW DFT in our DFT code. rev-vdW-DF2 made the structures and vibrations, from starts that learned potentials proposed, and r²SCAN+rVV10, optB88-vdW and RPBE are single points on those structures. optB88-vdW is close kin to rev-vdW-DF2, so their agreement shows little, and RPBE has no dispersion, so it binds large fragments too weakly. A star marks what is adsorbed. Each fragment is alone in its cell on a clean face, where a film that grows is crowded and rough. Energies are electronic, with no zero-point energy unless they say so. The slab is Mo24Si60, with its lowest 48 atoms held, in a cell of 1.24 nm² by 27.5 Å, with a dipole correction. Its k-mesh is 2×2 shifted for structures and 3×3 for energies, which are extrapolated from a Gaussian smearing of 0.2 eV. Each energy had a search for lower electronic states. rev-vdW-DF2's also tested for a magnet, and the other methods have spin only where it found one. Wavenumbers are with the slab held still, so by the reduced mass the stretch of a bond to one of its atoms is too low, by up to about half where that atom is much the lighter. Reactants and products are each at their lowest found, and apart, from runs that aren't among those timed here. For a metal complex that any cycle doses, a whole silane, H2, O2, O3 and N2O, that is only among the forms in which it lands from the gas. Free molecules and solids were relaxed in rev-vdW-DF2 too, in cells and meshes of their own, and each method has one cutoff for them and the slab. Atoms count as bonded within 1.22 times the sum of their covalent radii plus 0.1 Å, and hollows of different stacking aren't told apart.", "search": "The learned potential PET-MAD began 18 scans and 40 guesses with the bonds half made, and refined the lowest, which it also tried at 24 other places. Another learned potential climbed from 32 copies of the lowest tops. DFT tried 4 of the lowest paths, and a lower one may exist. Moves between sites and conformers are taken to be faster than the step. One calculator jumped between all these structures, which is the likely cause of any warning on its trajectory's energy.", "known_errors": ["Against 15 barriers of small molecules on Ru, Rh, Ir and NiAl, derived from measurements (three are those of functionals that match molecular beams, one of them RPBE), the mean absolute error was 0.41 eV (46% of the mean size) in rev-vdW-DF2, 0.50 (55%) in r²SCAN+rVV10, 0.35 (39%) in optB88-vdW and 0.16 (18%) in RPBE. On average rev-vdW-DF2 put the 7 from the gas 0.56 eV (77%) too low, the 5 splittings on the surface 0.29 eV (31%) too low and the 3 recombinations 0.28 eV (22%) too high. In rev-vdW-DF2, 29 differences between them of over 0.2 eV (0.87 on average) were 58% off, and 86% had the right sign. So rev-vdW-DF2 missed our pass mark (0.2 eV and 25%, with differences under 50% off and 85% right in sign). RPBE met it. Trends between faces are barely tested. No measured case had a halogen, a precursor or a large ligand, or was on Mo or a silicide.", "A random 162 steps were searched again on PET-MAD alone, about three times as hard and from another seed. In rev-vdW-DF2 its top was over 0.1 eV lower (about 14% of a typical barrier) in 24, and that much higher in 11. Only 10 of the lower ones were converged saddles that lead to the products, and those were at most 0.5 eV lower.", "As a test of the program alone, VASP made r²SCAN+rVV10 single points on the same structures for 1099 steps of smaller fragments without spin. Its barriers differed from our DFT code's by a mean 0.004 eV (0.6% of their mean size), and by at most 0.03."], "outcome": "The top is a saddle that was converged on DFT's forces, with a negative curvature along its mode. DFT relaxations from its two sides gave the structures before and after it. Those could stop at 0.05 eV/Å, so either may be a shelf and no true minimum.", "top_above_the_reactants_eV": {"rev-vdW-DF2": 0.59, "r²SCAN+rVV10": 0.71, "optB88-vdW": 0.59, "RPBE": 0.77, "range": "0.18 eV, 27% of their mean size (0.12 eV without RPBE)"}, "top_above_the_free_molecule_eV": {"rev-vdW-DF2": 0.2, "r²SCAN+rVV10": 0.31, "optB88-vdW": 0.1, "RPBE": 0.97, "range": "0.87 eV, 220% of their mean size (0.21 eV without RPBE)", "signs": "agree"}, "reaction_energy_eV": {"rev-vdW-DF2": -1.34, "r²SCAN+rVV10": -1.42, "optB88-vdW": -1.34, "RPBE": -1.28, "range": "0.14 eV, 10% of their mean size (0.08 eV without RPBE)", "signs": "agree"}, "rates": {"about": "By transition-state theory, at kT/h over the highest in free energy of the top and the two sides, with no tunnelling, diffusion or count of equivalent paths. Where two fragments meet, a constant is per site, and is to be multiplied by both coverages. The adsorbate's atoms vibrate harmonically on a rigid slab, with imaginary modes and those under 50 cm⁻¹ raised to that, which understates the entropy of what is loosely bound.", "°C": [200, 300, 400], "forward": {"rev-vdW-DF2_zero_point_change_to_the_top_eV": -0.03, "rev-vdW-DF2_prefactor_over_the_top_at_300_°C_per_s": "9.2e+11", "log10_rate_constant_per_s": {"rev-vdW-DF2": [6.0, 7.1, 7.8], "r²SCAN+rVV10": [4.7, 6.0, 6.9], "optB88-vdW": [6.0, 7.1, 7.8], "RPBE": [4.1, 5.5, 6.5], "range": [1.9, 1.6, 1.3], "range_without_RPBE": [1.3, 1.1, 0.9]}}, "backward": {"rev-vdW-DF2_zero_point_change_to_the_top_eV": -0.01, "rev-vdW-DF2_prefactor_over_the_top_at_300_°C_per_s": "1.5e+12", "log10_rate_constant_per_s": {"rev-vdW-DF2": [-8.2, -4.6, -2.1], "r²SCAN+rVV10": [-10.4, -6.4, -3.6], "optB88-vdW": [-8.3, -4.7, -2.2], "RPBE": [-9.5, -5.7, -3.0], "range": [2.2, 1.8, 1.5], "range_without_RPBE": [2.2, 1.8, 1.5]}}, "from_the_gas": {"about": "Of an ideal gas that is trapped at every collision, and then either leaves or takes this step, on 15 sites a nm².", "collisions_per_site_and_s_at_10_Pa": [6500.0, 5900.0, 5500.0], "log10_chance_per_collision": {"rev-vdW-DF2": [-6.6, -6.0, -5.6], "r²SCAN+rVV10": [-7.7, -6.9, -6.4], "optB88-vdW": [-5.5, -5.1, -4.8], "RPBE": [-14.8, -12.8, -11.4], "range": [9.3, 7.7, 6.6], "range_without_RPBE": [2.2, 1.8, 1.6]}}}, "in_rev-vdW-DF2": {"apart": {"SiCl3F*": "no bond to the slab", "Cl*": "Cl to 1 Si", "SiCl2F*": "Si to 1 Si"}, "along_the_path": {"before": {"eV_against_the_top_on_the_structures_mesh": -0.57, "parting_Si2–Cl3_Å": 2.03, "bonded": "no bond to the slab"}, "top": {"eV_against_the_top_on_the_structures_mesh": 0.0, "parting_Si2–Cl3_Å": 2.19, "bonded": "Si to 1 Si"}, "after": {"eV_against_the_top_on_the_structures_mesh": -1.11, "parting_Si2–Cl3_Å": 3.69, "bonded": "Si to 1 Si; Cl to 1 Si"}}, "at_the_top": {"bonds_to_the_slab_Å": {"Si2–Si(s)": [2.54]}, "own_bonds_Å": {"F1–Si2": 1.62, "Si2–Cl3": 2.19, "Si2–Cl4": 2.17, "Si2–Cl5": 2.1}, "bader_charge_e": -0.44, "bader_charges_e": {"F1": -0.87, "Si2": 2.55, "Cl3": -0.69, "Cl4": -0.71, "Cl5": -0.72}, "work_function_eV": {"clean": 4.58, "with_it": 5.78}, "largest_move_of_a_slab_atom_Å": 0.17, "wavenumbers_cm-1": "39i 18 21 28 75 89 156 169 224 234 246 329 432 473 787", "structure_Å": "F1 0.00 0.00 2.46; Si2 -1.45 -0.70 2.68; Cl3 -1.31 -2.88 2.55; Cl4 -3.12 0.67 2.62; Cl5 -1.41 -0.74 4.78; Si(s) -1.75 -0.77 0.17"}}, "notes": ["SiCl3F* is taken as it lands from the gas, with no full bond from its Si to the slab. A form with one may be much lower, and may be the one in which it lands on another face.", "In RPBE the reactant lies above the free molecule at this structure, so that method's rates here mean little."], "run_times": ["a search for a fragment's poses with the learned potential PET-MAD (89 atoms): 475 s on 16 vCPUs (AMD EPYC).", "a search for a step's saddles with the learned potential PET-MAD (89 atoms): 1,551 s on 16 vCPUs (AMD EPYC).", "rev-vdW-DF2 search for a saddle and its ends in our DFT code, with the learned potential PET-MAD choosing the steps, 2 runs (89 atoms): 563 to 902 s each on 16 vCPUs (AMD EPYC).", "rev-vdW-DF2 relaxation of a slab in our DFT code (84 atoms): 23 s on 16 vCPUs (AMD EPYC).", "rev-vdW-DF2 single point on a slab in our DFT code, with a search for lower electronic states, 3 runs (84 to 89 atoms): 18 to 305 s each on 16 vCPUs (AMD EPYC, Intel Xeon).", "r²SCAN+rVV10 single point on a slab in our DFT code, with a search for lower electronic states, 2 runs (84 to 89 atoms): 123 to 194 s each on 16 vCPUs (AMD EPYC).", "optB88-vdW single point on a slab in our DFT code, with a search for lower electronic states, 2 runs (84 to 89 atoms): 34 to 60 s each on 16 vCPUs (AMD EPYC).", "RPBE single point on a slab in our DFT code, with a search for lower electronic states, 2 runs (84 to 89 atoms): 23 to 47 s each on 16 vCPUs (AMD EPYC).", "searches for saddles and their ends with a learned potential, and not DFT (89 atoms): 27 s on one shared H100.", "rev-vdW-DF2 force constants of an adsorbate by finite differences in our DFT code (89 atoms): 593 s on 16 vCPUs (AMD EPYC)."]}